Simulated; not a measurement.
{"formula": "Sc2RuGeSi", "space_group": "C2/m", "property": "plasma frequency and Fermi velocity", "method": {"name": "r²SCAN", "program": "The DFT code and BoltzTraP2 26.3.1", "known_error": "In our tests on 28 metals, its plasma frequencies missed the measured ones by 13% in the median and were mostly too high, most of all in the magnets Fe and FeSn, at 1.7 and 2.6 times the measured."}, "notes": ["BoltzTraP2 interpolated the bands from 884 irreducible k-points. The sums over the Fermi surface are at 300 K, without spin–orbit coupling. The plasma frequency is Drude's, unscreened. All electrons are taken to have one mean free path λ, which isn't calculated. Correlations that make electrons heavier are left out."], "structure": {"cell": {"a": 10.114, "b": 4.068, "c": 9.608, "beta": 117.87}, "sites": [["Sc", "4i", 0.0026, 0, 0.1712], ["Sc", "4i", 0.1826, 0, 0.6138], ["Ru", "4i", 0.2677, 0, 0.1266], ["Ge", "4i", 0.4791, 0, 0.6225], ["Si", "4i", 0.3603, 0, 0.9365]], "relaxed_in": "r²SCAN", "starting_structure": "a calculated one, made by putting other elements into a structure from the Materials Project or the Crystallography Open Database and relaxing it with the learned potential PET-OMat"}, "values": {"plasma_frequency_eV": 2.02, "rms_fermi_velocity_1e5_m_per_s": 2.29, "resistivity_times_mean_free_path_1e-16_ohm_m2": 30.2, "lowest_plasma_frequency_eV": 1.61, "highest_plasma_frequency_eV": 2.38, "resistivity_times_mean_free_path_along_best_axis_1e-16_ohm_m2": 21.2, "resistivity_times_mean_free_path_along_worst_axis_1e-16_ohm_m2": 48.0}, "ground_state": {"method": "r²SCAN", "program": "dft", "energy_above_hull_meV_per_atom": 2, "magnetic_order": "none"}, "notes_on_the_results": {"notes": ["The plasma frequency is 2.38 eV along b, 2.01 at 9° from a and 1.61 at 9° from the normal to the ab plane, with a root mean square of 2.02. On their own k-mesh, these sums have 0.52 states per eV and atom at the Fermi level.", "The resistivity times λ is 21.2 × 10⁻¹⁶ Ω m² along b, 31.8 at 8° from a and 48.0 at 8° from the normal to the ab plane, with a harmonic mean of 30.2."]}, "run_times": {"this_property": ["r²SCAN single point with band energies, 5 runs (10 atoms, 288 k-points): from 13 s (bands at 134 k-points) to 24 s (bands at 884 k-points) on 16 vCPUs (AMD EPYC), summing to 92 s.", "BoltzTraP2, band interpolation and Boltzmann transport, 3 runs (10 atoms, 5 bands): from 2 s (134 irreducible k-points) to 5 s (884 irreducible k-points) on 4 vCPUs (AMD EPYC), summing to 10 s.", "Together these used 25 vCPU-minutes."]}}